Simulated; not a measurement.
{"fragment": "CH3CCC(CH3)O", "formula": "C5H6O", "face": "RuAl(100)", "about": "Part of a network of reactions for the thermal atomic layer deposition of RuAl on itself. The slab was cut from the crystal at rev-vdW-DF2's lattice (a = 2.993 Å), and is 8.8 Å thick, with its lowest 57% of atoms held and Al outermost. In rev-vdW-DF2 it had the lowest surface energy of 8 endings of 5 low-index faces that aren't polar, each in its smallest cell, at chemical potentials midway between those of the film's equilibria with its two neighbouring solids. In rev-vdW-DF2's tests of this slab with Cl, CO and an adatom, a finer k-mesh than the energies' moved an energy of adsorption by up to 0.02 eV (0.9%), a wider cell (where the site was the same) by 0.02 eV (0.9%), and more held layers by 0.02 eV (1.2%), where the percentages are of those energies' mean size.", "method": "Plane-wave PAW DFT. rev-vdW-DF2 made the structures and vibrations, from starts that learned potentials proposed, and r²SCAN+rVV10, optB88-vdW and RPBE are single points on those structures. optB88-vdW is close kin to rev-vdW-DF2, so their agreement shows little, and RPBE has no dispersion, so it binds large fragments too weakly. A star marks what is adsorbed. Each fragment is alone in its cell on a clean face, where a film that grows is crowded and rough. Energies are electronic, with no zero-point energy unless they say so. The slab is Al48Ru36, with its lowest 48 atoms held, in a cell of 1.07 nm² by 27.5 Å, with a dipole correction. Its k-mesh is 2×2 shifted for structures and 3×3 for energies, which are extrapolated from a Gaussian smearing of 0.2 eV. Each energy had a search for lower electronic states. rev-vdW-DF2's also tested for a magnet, and the other methods have spin only where it found one. Free molecules and solids were relaxed in rev-vdW-DF2 too, in cells and meshes of their own, and each method has one cutoff for them and the slab. Atoms count as bonded within 1.22 times the sum of their covalent radii plus 0.1 Å, and hollows of different stacking aren't told apart. Wavenumbers are with the slab held still, so by the reduced mass the stretch of a bond to one of its atoms is too low, by up to about half where that atom is much the lighter.", "search": "The learned potential PET-MAD relaxed 112 starts, which were made by docking it at random sites. It then tried 96 changes to the lowest. Another learned potential relaxed 144 more starts. DFT relaxed 5 of the proposed structures.", "known_errors": ["Against 9 binding energies of H, O and small molecules on Ru, Rh and Ir, derived from measurements, the mean absolute error was 0.33 eV (29% of the mean size) in rev-vdW-DF2, 0.49 (43%) in r²SCAN+rVV10, 0.33 (29%) in optB88-vdW and 0.29 (25%) in RPBE. In rev-vdW-DF2, all of them were too strong. RPBE's error is mostly that of NH₃ and two alkanes, which it binds too weakly or not at all. In rev-vdW-DF2, 7 differences between them of over 0.2 eV (0.61 on average) were 25% off, and 100% had the right sign. So rev-vdW-DF2 missed our pass mark (0.2 eV and 25%, with differences under 50% off and 85% right in sign). Trends between faces are barely tested. No measured case had a halogen, a precursor or a large ligand, or was on Mo or a compound.", "A random 75 early fragments were searched again, about three times as hard and from another seed. In rev-vdW-DF2 that found a state over 0.1 eV lower (3% of a mean formation energy) in 6 of them, by at most 0.8 eV. The larger ones among them had had about 50 to 65 starts on PET-MAD, where later ones have 112."], "first_starts_that_became_something_else_on_PET-MAD": {"cyclo[C(CH3)(O)C(CH3)C]*": 1}, "adsorption_energy_eV": {"reaction": "CH3CCC(CH3)O(g) → CH3CCC(CH3)O*", "rev-vdW-DF2": -2.94, "r²SCAN+rVV10": -2.92, "optB88-vdW": -3.07, "RPBE": -1.91, "range": "1.16 eV, 43% of their mean size (0.15 eV without RPBE)", "signs": "agree"}, "formation_energy_eV": {"reaction": "5 CH4(g) + H2O(g) → CH3CCC(CH3)O* + 8 H2(g)", "rev-vdW-DF2": 4.52, "r²SCAN+rVV10": 5.38, "optB88-vdW": 4.27, "RPBE": 5.98, "range": "1.71 eV, 34% of their mean size (1.11 eV without RPBE)", "signs": "agree"}, "desorption": {"about": "Whole, by detailed balance with an ideal gas, assuming that every collision sticks with no barrier, on 15 sites a nm². It may react sooner. The adsorbate's atoms vibrate harmonically on a rigid slab, with imaginary modes and those under 50 cm⁻¹ raised to that, which understates the entropy of what is loosely bound.", "°C": [200, 300, 400], "rev-vdW-DF2_zero_point_change_on_adsorbing_eV": 0.03, "free_energy_of_adsorption_at_10_Pa_eV": {"rev-vdW-DF2": [-1.46, -1.15, -0.85], "r²SCAN+rVV10": [-1.44, -1.13, -0.83], "optB88-vdW": [-1.58, -1.28, -0.98], "RPBE": [-0.42, -0.12, 0.18]}, "log10_rate_constant_per_s": {"rev-vdW-DF2": [-11.6, -6.2, -2.5], "r²SCAN+rVV10": [-11.3, -6.0, -2.3], "optB88-vdW": [-12.9, -7.3, -3.4], "RPBE": [-0.6, 2.9, 5.2], "range": [12.3, 10.2, 8.6], "range_without_RPBE": [1.6, 1.3, 1.1]}}, "in_rev-vdW-DF2": {"bonded": "C to 1 Al; O to 1 Al", "bonds_to_the_slab_Å": {"C5–Al(s)": [2.03], "O12–Al(s)": [1.82]}, "own_bonds_Å": {"C1–C5": 1.51, "C5–C6": 1.31, "C6–C7": 1.35, "C7–C8": 1.5, "C7–O12": 1.36}, "bader_charge_e": -1.65, "bader_charges_e": {"C1": 0.04, "C5": -0.48, "C6": -0.47, "C7": 0.56, "C8": 0.03, "O12": -1.33}, "work_function_eV": {"clean": 3.36, "with_it": 3.64}, "largest_move_of_a_slab_atom_Å": 0.21, "wavenumbers_cm-1": "53 71 95 133 144 157 185 206 248 326 355 407 504 548 587 757 930 979 993 999 1060 1181 1283 1337 1339 1402 1422 1424 1432 1824 2874 2906 2958 2959 2987 3026", "poses_and_their_eV_above_it_on_the_structures_mesh": [["C to 1 Al; O to 1 Al", 0.0], ["C to 1 Al; C to 2 Al and 1 Ru; O to 1 Al", 0.36], ["C to 2 Al; C to 2 Al and 1 Ru; O to 1 Al", 0.38]], "structure_Å": "C1 0.00 0.00 3.26; H2 0.07 -0.64 4.15; H3 -1.04 -0.02 2.90; H4 0.20 1.04 3.56; C5 0.94 -0.41 2.15; C6 1.81 -1.39 2.29; C7 2.44 -2.58 2.42; C8 3.74 -2.75 3.15; H9 4.20 -1.79 3.42; H10 3.56 -3.33 4.07; H11 4.46 -3.34 2.55; O12 1.86 -3.73 1.99; Al(s) 0.76 0.15 0.21; Al(s) 1.57 -3.96 0.21"}, "run_times": ["a search for a fragment's poses with the learned potential PET-MAD (96 atoms): 905 s on 16 vCPUs (AMD EPYC).", "relaxations with a learned potential, and not DFT (96 atoms): 27 s on one shared H100.", "rev-vdW-DF2 relaxation of a slab, 6 runs (84 to 96 atoms): 28 to 370 s each on 16 vCPUs (AMD EPYC).", "rev-vdW-DF2 single point on a slab, with a search for lower electronic states, 3 runs (84 to 96 atoms): 16 to 426 s each on 16 vCPUs (AMD EPYC).", "r²SCAN+rVV10 single point on a slab, with a search for lower electronic states, 2 runs (84 to 96 atoms): 105 to 228 s each on 16 vCPUs (AMD EPYC).", "optB88-vdW single point on a slab, with a search for lower electronic states, 2 runs (84 to 96 atoms): 30 to 90 s each on 16 vCPUs (AMD EPYC).", "RPBE single point on a slab, with a search for lower electronic states, 2 runs (84 to 96 atoms): 25 to 54 s each on 16 vCPUs (AMD EPYC).", "rev-vdW-DF2 force constants of an adsorbate by finite differences in the DFT code, 2 runs (96 atoms): 551 to 720 s each on 16 vCPUs (AMD EPYC)."]}